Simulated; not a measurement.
{"formula": "Na3DyBi2Se6", "space_group": "C2/m", "property": "relaxed structure and formation energy", "method": {"name": "r²SCAN+rVV10", "program": "Our DFT code, and our DFT code for spin–orbit coupling"}, "notes": ["A learned potential took the relaxation's first steps, and DFT finished it. No distortion of lower symmetry was looked for, except any that an order of spins or orbitals brings, so the crystal may be unstable against one.", "The values with spin–orbit coupling rest on a further run, with no atom moved. All the others leave it out. In our tests on four compounds of Pb, formation energies lay 0.12 eV per atom below measured enthalpies on average without the coupling, and 0.03 below with it.", "The hull is built from a list of measured and predicted phases of these elements, in the same method. Most of those were relaxed by a learned potential and then loosely by DFT, which in a few left the potential's cell as it was.", "A label such as Na1 counts that element's sites, in the structure's order.", "Our list of phases has no other structure of this formula, so none was compared.", "Dy is calculated as trivalent, with its 4f electrons held in the core, so their moment and levels are left out. Its PAW file is pslibrary's, regenerated with an added f projector that was set by agreement with VASP.", "Without spin–orbit coupling, the gap in r²SCAN+rVV10 of a compound of Pb, Bi or Po can be far wider than the real one, as it is in PbTe and Bi₂Te₃.", "With spin–orbit coupling a gap in r²SCAN+rVV10 is usually too narrow, so it needn't be nearer the real one than the gap without."], "values": {"formation_energy_eV_per_atom": -1.233, "energy_above_hull_meV_per_atom": 3, "band_gap_eV": 2.13, "gap_is_direct": false, "least_direct_gap_eV": 2.38, "density_g_per_cm3": 5.99, "volume_Å3_per_atom": 25.95, "magnetic_order_without_4f_moments": "none", "formation_energy_with_spin_orbit_eV_per_atom": -1.18, "band_gap_with_spin_orbit_eV": 1.51, "least_direct_gap_with_spin_orbit_eV": 1.76, "dimensions_of_bonding": 3, "is_polar": false, "nearest_neighbours_Å": {"Dy–Se": 2.87, "Bi–Se": 2.93, "Na–Se": 2.99}, "neighbours": {"Na1": "6 Se (4 at 2.99 and 2 at 3.05 Å) [NaSe₆ octahedron, angles 86 to 94°]", "Na2": "6 Se (2 at 2.99, 2 at 3.00 and 2 at 3.03 Å) [NaSe₆ octahedron, angles 85 to 94°]", "Dy": "6 Se (4 at 2.87 and 2 at 2.88 Å) [DySe₆ octahedron]", "Bi": "6 Se (4 at 2.93 and 2 at 2.94 Å) [BiSe₆ octahedron]", "Se1": "1 Dy at 2.88 Å, 2 Bi at 2.93 Å and 3 Na (2 at 3.03 and 1 at 3.05 Å)", "Se2": "1 Dy at 2.87 Å, 2 Bi at 2.93 and 2.94 Å and 3 Na (2 at 2.99 and 1 at 3.00 Å)"}, "lowest_mixture_of_other_formulas": [{"formula": "NaBiSe2", "space_group": "R-3m", "share_of_atoms": 0.667, "formation_energy_eV_per_atom": -0.859, "structure_is_from": "the Materials Project"}, {"formula": "NaDySe2", "space_group": "R-3m", "share_of_atoms": 0.333, "formation_energy_eV_per_atom": -1.991, "structure_is_from": "the Materials Project"}], "energy_above_that_mixture_meV_per_atom": 3}, "structure": {"cell": {"a": 7.212, "b": 12.491, "c": 7.321, "beta": 109.18}, "sites": [["Na", "2a", 0, 0, 0], ["Na", "4g", 0, 0.3278, 0], ["Dy", "2d", 0, 0.5, 0.5], ["Bi", "4h", 0, 0.166, 0.5], ["Se", "4i", 0.2534, 0, 0.7393], ["Se", "8j", 0.2424, 0.3368, 0.738]], "relaxed_in": "r²SCAN+rVV10", "before_relaxation": {"source": "a calculated one from the Alexandria database", "space_group": "C2/m", "cell": {"a": 7.297, "b": 12.645, "c": 7.468, "beta": 109.03}, "sites": [["Na", "2a", 0, 0, 0], ["Na", "4g", 0, 0.3275, 0], ["Dy", "2d", 0, 0.5, 0.5], ["Bi", "4h", 0, 0.1659, 0.5], ["Se", "4i", 0.2523, 0, 0.7355], ["Se", "8j", 0.2411, 0.3369, 0.7341]]}}, "notes_on_the_results": {"notes": ["Through its 6 Se, each Na shares edges with 6 Na, 2 Dy and 4 Bi, and corners with 2 Dy and 4 Bi. Through its 6 Se, Dy shares edges with 6 Na and 6 Bi, and corners with 6 Na. Through its 6 Se, Bi shares edges with 6 Na, 3 Dy and 3 Bi, and corners with 6 Na.", "The formation energy is relative to bcc Na, hcp Dy (with weak ferromagnetic 5d moments in r²SCAN+rVV10; another order or stacking of that metal may lie slightly lower), rhombohedral Bi and trigonal Se.", "Formation energies here have false steps from one lanthanide to the next. The energy above the hull mostly cancels these steps. These calculations overstate the lanthanides' contraction. In our r²SCAN tests against measured cells, insulators' volumes were typically 2% too large with Pr or Nd and 1 to 2% too small with Dy to Tm, against 0.5% too large with Y, La or Lu.", "No moments survive from a start with parallel spins.", "The band gap is indirect, from the zone-boundary point k = (0, 1, 0) to a point near k = (0.01, 0, 0.27). The least direct gap lies at the zone-boundary point k = (0, 0, 0.5). Here k is in the reciprocal axes of the conventional cell.", "The earlier builds can't add it with PAW files that hold 4f electrons in the core. The two runs' gaps are 1.50 eV with the coupling and 2.13 eV without it, and the gap that is given adds that change to the ground state's own."], "on_the_method": {"known_error": "On compounds with a large volume per atom in our tests, it missed measured formation enthalpies by 0.06 eV per atom and volumes by 1.7% on average. Its competing phases and elements may have used any of our builds. Put on one zero, their energies agreed within 0.13 meV per atom in nine of ten, but about one magnetic run in fifty ended in another state."}}, "run_times": {"relaxation_and_ground_state": ["The learned potential PET-OMat, first guess at the structure, which DFT may not use (12 atoms): 6 s on 4 vCPUs (Intel Xeon).", "Our DFT code, r²SCAN+rVV10 single point (12 atoms, 40 k-points, spin-polarised): 66 s on 4 vCPUs (Intel Xeon).", "Our DFT code, r²SCAN+rVV10 single point (12 atoms, 5×5×5 k-mesh): 9 s on 16 vCPUs (Intel Xeon).", "Our DFT code, r²SCAN+rVV10 relaxation (12 atoms, 40 k-points, 5 steps): 8 s on 16 vCPUs (Intel Xeon).", "Our DFT code, r²SCAN+rVV10 single point with band energies (12 atoms, 32 k-points, bands at 80 k-points): 10 s on 16 vCPUs (Intel Xeon).", "Our DFT code, r²SCAN+rVV10 single point with band energies (12 atoms, 32 k-points, bands at 17 k-points): 28 s on 4 vCPUs (Intel Xeon).", "Our DFT code, r²SCAN+rVV10 single point with band energies (12 atoms, 3×3×3 k-mesh, bands at 10 k-points): 28 s on 4 vCPUs (Intel Xeon).", "Our DFT code, r²SCAN+rVV10+SOC single point with band energies (12 atoms, 3×3×3 k-mesh, bands at 10 k-points, with a search for the band edges over many further k-points): 1.9 min on 4 vCPUs (Intel Xeon).", "Together these used 23 vCPU-minutes."]}}